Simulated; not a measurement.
{"formula": "Li2TcBr6", "space_group": "R-3", "property": "magnetic ground state among collinear orders", "method": {"name": "r²SCAN+rVV10", "program": "dft", "known_error": "On insulators without a U in our tests, it told rightly whether a magnet has a net moment or is an antiferromagnet in 124 of 135, missed measured ordered moments by 0.4 μB on average, and gave an order to 9 of 22 that really have none. Its competing phases and elements may have used any of our builds. Put on one zero, their energies agreed within 0.13 meV per atom in nine of ten, but about one magnetic run in fifty ended in another state."}, "notes": ["The moments are spins alone, and a site's is that within a sphere whose radius is about 0.4 of its atom's shortest bond. That holds only a third to three quarters of a 4d or 5d ion's spin.", "Without a U, the gap in r²SCAN+rVV10 of a compound with moments on an open d shell can be several times too narrow."], "caution": "Some of these results are doubtful; see the notes after them.", "values": {"magnetic_order": "antiferromagnetic", "kind_of_order_is_decided_in_this_method": true, "net_moment_μB_per_formula_unit": 0.0, "site_moments_μB": {"Tc": [2.21, -2.21], "Br": [0.03, -0.03]}, "list_of_orders": [{"order": "the ground state's order (spins opposed in 2/3 of the Tc–Tc pairs at 6.55 Å and 2/3 at 7.19 Å)", "energy_meV_per_magnetic_atom": -7.7}, {"order": "spins opposed in 2/3 of the Tc–Tc pairs at 6.55 Å and 1/3 at 7.19 Å", "energy_meV_per_magnetic_atom": -6.5}, {"order": "spins opposed in none of the Tc–Tc pairs at 6.55 Å and all at 7.19 Å", "energy_meV_per_magnetic_atom": -3.4}, {"order": "parallel spins", "energy_meV_per_magnetic_atom": 0}]}, "structure": {"cell": {"a": 6.546, "c": 18.326}, "sites": [["Li", "6c", 0, 0, 0.3319], ["Tc", "3a", 0, 0, 0], ["Br", "18f", 0.0038, 0.3155, 0.0801]], "relaxed_in": "r²SCAN+rVV10", "starting_structure": "a calculated one, made by putting other elements into a structure from the Materials Project or the Crystallography Open Database and relaxing it with the learned potential PET-OMat"}, "ground_state": {"method": "r²SCAN+rVV10", "program": "dft", "energy_above_hull_meV_per_atom": 0}, "notes_on_the_results": {"notes": ["By their coarse meshes of k-points, the list's energies can be several meV off.", "Spins are opposed in 2/3 of the Tc–Tc pairs at 6.55 Å and in 2/3 at 7.18 Å. The spins form alternating (012) layers, 4.8 Å apart. With its spins parallel, the net moment is 3.00 μB per formula unit, which counts the spin outside the spheres too.", "This is the lowest state found from nine collinear starts. The list's distances and energies, per Tc, are from rougher runs with fewer k-points, on the structure relaxed from parallel spins. With the two compared states relaxed and with the full k-points, this state lies 7.8 meV per Tc below parallel spins. The list leaves out the state without moments, which lies at +1461."]}}